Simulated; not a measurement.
{"formula": "Na2ScCrS4", "space_group": "P2/m", "property": "refractive index and optical absorption", "method": {"name": "r²SCAN by independent particles, moved to HSE06's gap, without excitons, local fields, phonons or spin–orbit coupling", "program": "dft", "known_error": "We have no test on magnets, and in our tests on 54 other crystals with direct gaps over 1.2 eV, it missed the refractive index measured below the gap by 3% on average."}, "notes": ["In a magnet one shift for all transitions is crude, and those within an ion's own shell, which colour many such crystals, are missing.", "HSE06 can open a false gap in a magnetic chalcogenide, pnictide or intermetallic compound of V, Cr, Fe, Co or Ni that is really a metal, or make a real gap far too wide: in one of our tests three times the measured one.", "The onsets share the error of HSE06's gap. In our tests on 44 magnetic insulators of 3d metals, HSE06 missed the measured gap, mostly an edge of absorption, by 0.7 eV on average, and was usually too wide.", "The remaining notes are on the crystal's structure and ground state.", "r²SCAN can choose the wrong magnetic order, or give one to a crystal that really has none."], "caution": "The crystal's structure or ground state is in some doubt; see the notes after the results.", "structure": {"cell": {"a": 6.326, "b": 3.67, "c": 6.879, "beta": 108.04}, "sites": [["Na", "1a", 0, 0, 0], ["Na", "1e", 0.5, 0.5, 0], ["Sc", "1f", 0, 0.5, 0.5], ["Cr", "1g", 0.5, 0, 0.5], ["S", "2m", 0.2498, 0, 0.7141], ["S", "2n", 0.2775, 0.5, 0.2941]], "relaxed_in": "r²SCAN", "starting_structure": "a calculated one from the Alexandria database"}, "values": {"refractive_index_at_long_wavelengths": 2.46, "electronic_permittivity": 6.05, "refractive_index_at_589_nm": 2.68, "refractive_index_at_589_nm_by_polarisation": {"perpendicular to the ab plane": 2.46, "along a": 2.78, "along b": 2.8}, "birefringence_at_long_wavelengths": 0.229, "birefringence_at_589_nm": 0.338, "abbe_number": null, "onset_of_direct_absorption_at_1_per_μm_eV": 2.68, "onset_above_band_gap_eV": 0.31, "onset_of_direct_absorption_at_10_per_μm_eV": 2.86, "direct_absorption_at_589_nm_per_μm": 0, "efficiency_of_an_ideal_solar_cell_0.5_μm_thick_by_direct_absorption_percent": 8.6}, "ground_state": {"method": "r²SCAN", "program": "dft", "energy_above_hull_meV_per_atom": 24, "magnetic_order": "antiferromagnetic"}, "notes_on_the_results": {"notes": ["Every transition is moved up by 0.64 eV, which makes the least direct gap 2.56 eV, as in HSE06. The band gap in HSE06 is 2.37 eV, and without phonons nothing is absorbed between the two.", "The transition across r²SCAN's least direct gap is weak: its Kane energy 2|p|²/m is 0.18 eV, as a mean over polarisations. The first transition at that point whose mean Kane energy is 1 eV or more lies 0.76 eV higher.", "Some polarisation reaches 1 per μm at 2.61 eV, and at 2.75 eV all of them do, a spread of 0.15 eV. The first polarisation lies at 33° from a and the last along b, 90° apart.", "Up to 10 eV, the mean ε₂, smoothed by 0.1 eV, has peaks of 5.7 at 3.8 eV, 7.5 at 4.6 eV, 7.6 at 5.8 eV and 5.3 at 9.4 eV.", "The mean index rises by 0.2772 from 656 to 486 nm, for an Abbe number of 6.1, which doesn't count, since the crystal absorbs at or near those wavelengths.", "Sunlight (AM1.5G) offers 7.9 mA/cm² above the band gap of 2.37 eV, of which a film 500 nm thick on a mirror, with no reflection at its front, absorbs 4.6 by direct transitions. With only the radiative loss of a perfect absorber with that gap, a film's efficiency would be 8.6%.", "The remaining notes are on the crystal's structure and ground state.", "Without a U, the gap in r²SCAN of a compound with moments on an open d shell can be several times too narrow."]}, "run_times": {"this_property": ["HSE06 single point with band energies (16 atoms, 30 k-points, bands at 9 k-points, spin-polarised): 68 s on 16 vCPUs (Intel Xeon).", "r²SCAN single point with independent-particle optics (16 atoms, 120 k-points, 60-point k-mesh for the optics, 147 bands, k·p interpolation between the k-points, spin-polarised): 58 s on 16 vCPUs (Intel Xeon).", "r²SCAN single point with independent-particle optics (16 atoms, 120 k-points, 1 k-point for the optics, 46 empty bands, spin-polarised): 17 s on 16 vCPUs (Intel Xeon).", "Together these used 38 vCPU-minutes."]}}